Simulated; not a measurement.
{"formula": "In(NH3)2F3", "space_group": "C2/m", "property": "Bader charges", "method": {"name": "r²SCAN+rVV10, with Bader's analysis of the density", "program": "our DFT code", "known_error": "In our tests on over 100 crystals, our DFT code's and VASP's mean charges of an element differed by 0.01 e in the median, and by about 0.3 e at most, in perchlorates, where our DFT code's match a calculation with all the electrons."}, "notes": ["Sites are numbered by element in the order of the structure's list, and are given only where an element's atoms differ by 0.05 e or more.", "A Bader charge is not an oxidation state: in a salt it's usually smaller, and in an alloy it also counts how the atoms share the space.", "Our own script averages the atoms' charges, and gives any maximum of the density on a bond between two like atoms of a non-metal or metalloid to those atoms.", "The remaining notes are on the crystal's structure and ground state.", "The gap in r²SCAN+rVV10 is typically 20 to 30% too narrow, by our tests."], "values": {"mean_charges_e": {"In": 2.07, "N": -1.23, "H": 0.46, "F": -0.8}, "charges_of_unlike_sites_e": {"H1": 0.42, "H2": 0.49}, "mean_basin_volumes_Å3": {"In": 11.7, "N": 15.4, "H": 3.1, "F": 16.4}}, "structure": {"cell": {"a": 9.814, "b": 4.257, "c": 6.966, "beta": 130.63}, "sites": [["In", "2a", 0, 0, 0], ["N", "4i", 0.2928, 0, 0.3019], ["H", "4i", 0.3333, 0, 0.4784], ["H", "8j", 0.1506, 0.3059, 0.7098], ["F", "2b", 0, 0.5, 0], ["F", "4i", 0.0315, 0, 0.7329]], "relaxed_in": "r²SCAN+rVV10", "starting_structure": "a calculated one, made by putting other elements into a structure from the Materials Project or the Crystallography Open Database and relaxing it with the learned potential PET-OMat"}, "ground_state": {"method": "r²SCAN+rVV10", "program": "our DFT code", "energy_above_hull_meV_per_atom": 0, "magnetic_order": "none"}, "run_times": {"this_property": ["Our DFT code, r²SCAN+rVV10 single point with Bader charges (12 atoms, 360 k-points): 11 s on 16 vCPUs (Intel Xeon)."]}}